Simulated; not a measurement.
{"formula": "FeHfF6", "space_group": "Immm", "property": "surface energy and band edges", "of": {"face": "(1 1 0)", "termination": "half a plane of F, with FeHfF4 at 2.00 Å beneath it as cut"}, "method": {"name": "r²SCAN+U (U = 2.5 eV on Fe) on a slab", "program": "dft"}, "notes": ["Those differ slightly, which adds to the error of any difference between the runs, and can by itself fail a check.", "The cut leaves half of one plane on each side, and a face that ends in a whole plane can have very different values.", "The cut breaks 6.0 Fe–F (2.05 Å) bonds per nm², for the two new faces together.", "In the slab, the orbitals that have a U started from the crystal's own filling. The free atoms were slightly shaken. The outer ions' other fillings weren't searched, and one may lie lower.", "The slab is bare and stoichiometric. A learned potential (PET-OMat) chose its cut and starting positions, from which r²SCAN+U relaxed it.", "The values leave out spin–orbit coupling.", "The remaining notes are on the crystal's structure and ground state.", "In our tests on five chlorides and bromides, the gap in r²SCAN with a U was up to 1.5 eV too narrow. We have tested no fluoride, whose gap may be several eV too narrow.", "r²SCAN+U can choose the wrong magnetic order, or give one to a crystal that really has none.", "With a U, an order of the d orbitals can distort a crystal far more than it really does."], "caution": "Some of these results are doubtful; see the notes after them.", "values": {"surface_energy_J_per_m2": null, "ionisation_energy_eV": null, "electron_affinity_eV": null}, "structure": {"cell": {"a": 5.663, "b": 5.811, "c": 8.167}, "sites": [["Fe", "2a", 0, 0, 0], ["Hf", "2c", 0.5, 0.5, 0], ["F", "4i", 0, 0, 0.2558], ["F", "8n", 0.2501, 0.2562, 0]], "relaxed_in": "r²SCAN+U (U = 2.5 eV on Fe)", "starting_structure": "a calculated one from the Materials Cloud three-dimensional crystals database, as copied in the data set Massive Atomic Diversity", "slab": {"atoms": 48, "thickness_A": 12.2, "surface_cell": {"a": 5.76, "b": 11.51, "gamma": 90.4}}}, "ground_state": {"method": "r²SCAN+U", "program": "dft", "energy_above_hull_meV_per_atom": 17, "magnetic_order": "antiferromagnetic"}, "notes_on_the_results": {"notes": ["The slab, or the cell that it's set against, may not have kept the crystal's state of spins and orbitals. So its figures are unreliable, and none is given as a value.", "The remaining notes are on the crystal's structure and ground state.", "The crystal's relaxation began in space group Fm-3m with 8 atoms in the primitive cell, and didn't keep that symmetry."], "on_the_method": {"known_error": "None applies, since it gives no value."}}, "run_times": {"this_property": ["The learned potential PET-OMat, first guess at the structure, which DFT may not use (16 atoms): 11 s on 4 vCPUs (AMD EPYC).", "The learned potential PET-OMat, screening and relaxations of candidate slabs, 3 runs (at most 96 atoms): from 2.9 min (1 face) to 11 min (12 faces) on 16 vCPUs (AMD EPYC), summing to 18 min.", "r²SCAN+U relaxation in a fixed cell, 5 runs (spin-polarised): from 50 s (16 atoms, 48 k-points, 8 steps) to 10 min (48 atoms, 6 k-points, cell with vacuum, 16 steps) on 16 vCPUs (AMD EPYC), summing to 18 min.", "r²SCAN+U single point, 3 runs (16 atoms, spin-polarised): from 40 s to 45 s (both of those: 48 k-points) on 4 vCPUs (AMD EPYC), summing to 2.1 min.", "r²SCAN+U single point, 2 runs (48 atoms, 8 k-points, spin-polarised, cell with vacuum): 57 to 96 s each on 16 vCPUs (AMD EPYC).", "r²SCAN+U relaxation in a fixed cell, with its SCF unconverged (80 atoms, 4 k-points, spin-polarised, cell with vacuum): 29 min on 16 vCPUs (AMD EPYC).", "r²SCAN+U relaxation in a fixed cell (80 atoms, 4 k-points, spin-polarised, cell with vacuum, 11 steps): 4.0 h on 32 vCPUs (Intel Xeon).", "r²SCAN+U single point (80 atoms, 4 k-points, spin-polarised, cell with vacuum): 1.8 min on 16 vCPUs (AMD EPYC).", "r²SCAN+U single point with band energies, 2 runs (16 atoms, bands at 1 k-point, spin-polarised): 18 s (24 k-points) and 27 s (30 k-points) on 4 vCPUs (AMD EPYC).", "HSE06 single point (16 atoms, 24 k-points, spin-polarised): 34 s on 16 vCPUs (AMD EPYC).", "Together these used 146 vCPU-hours.", "These runs were for 3 cuts of its faces together."]}}